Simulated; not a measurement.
{"material": "amorphous Si₆₀La₂₆Al₁₄ oxide", "nominal_atomic_percent": {"Al": 5.0, "La": 9.29, "O": 64.29, "Si": 21.43}, "how_its_cells_were_made": "The learned potential PET-MAD-S 1.6 cooled 6 melts of about 98 atoms (starting temperature 3900 to 4300 K) at 85 to 95 K/ps, with its pressure corrected to DFT's, to 45% of their starting temperature, and then to 300 K in a few ps. VASP, in r²SCAN+rVV10 without spin, then relaxed each glass's atoms and volume at 0 K. Springs kept the hot anions from pairing. So fast a quench leaves more disorder than a real glass has, and the composition may really crystallise or unmix.", "cell": "Number 4 of 6. One cell's values scatter about the glass's.", "atoms_in_the_cell": {"Al": 5, "La": 9, "O": 63, "Si": 21}, "structure": {"method": "A learned potential's quench, last relaxed in r²SCAN+rVV10 by our DFT code.", "cubic_cell_side_angstrom": 11.124, "positions_angstrom": {"Al": [[7.51, 1.24, 8.52], [2.93, 3.29, 0.65], [1.13, 7.22, 6.2], [4.02, 6.79, 5.13], [8.29, 6.69, 2.68]], "La": [[1.57, 8.74, 3.09], [5.91, 8.66, 9.35], [3.54, 3.1, 5.71], [5.93, 5.12, 1.39], [10.89, 0.61, 2.03], [5.55, 0.86, 0.62], [2.08, 6.45, 10.15], [9.25, 4.11, 5.2], [9.27, 5.57, 10.47]], "O": [[0.04, 9.51, 1.24], [9.13, 6.35, 4.22], [10.96, 7.9, 5.2], [8.4, 5.51, 1.43], [4.85, 9.74, 0.11], [8.08, 6.95, 9.13], [8.79, 8.23, 2.02], [4.14, 6.75, 8.83], [8.74, 10.7, 3.12], [6.55, 6.93, 2.89], [2.2, 3.69, 10.25], [5.29, 7.24, 0.24], [10.6, 3.43, 7.21], [10.93, 2.69, 3.81], [11.04, 7.22, 10.89], [1.46, 7.79, 7.85], [0.67, 5.52, 6.34], [5.6, 2.29, 4.67], [3.28, 4.8, 1.5], [8.87, 7.3, 6.73], [6.28, 6.64, 7.42], [0.45, 10.55, 4.45], [7.93, 2.04, 4.5], [2.51, 1.94, 3.67], [0.27, 1.17, 6.57], [9.21, 1.51, 8.27], [4.27, 8.36, 2.47], [1.25, 2.97, 1.62], [2.73, 8.1, 0.43], [3.39, 1.69, 1.12], [6.94, 4.68, 10.38], [6.54, 9.47, 2.91], [5.19, 4.27, 8.39], [4.15, 5.53, 6.4], [2.01, 3.63, 7.7], [0.83, 9.45, 9.77], [0.25, 5.21, 9.02], [1.95, 4.34, 3.88], [4.64, 0.33, 2.78], [7.6, 10.85, 9.45], [9.59, 0.7, 0.12], [3.22, 1.5, 9.06], [8.42, 8.78, 4.75], [7.18, 4.42, 3.88], [4.75, 3.45, 10.97], [6.53, 2.19, 9.62], [0.06, 9.83, 7.14], [6.85, 10.89, 5.12], [7.61, 10.29, 0.76], [4.04, 5.76, 3.7], [9.35, 11.02, 5.74], [6.79, 1.65, 7.0], [1.58, 6.54, 2.52], [2.48, 7.57, 5.19], [0.59, 1.93, 9.07], [6.47, 2.61, 2.08], [3.79, 1.13, 6.61], [2.49, 10.32, 7.92], [5.23, 8.02, 4.89], [8.28, 4.85, 7.23], [9.46, 9.27, 10.34], [5.0, 10.63, 8.48], [2.0, 10.93, 2.25]], "Si": [[2.06, 2.62, 9.07], [6.72, 1.33, 5.48], [1.26, 3.01, 3.23], [3.69, 0.29, 7.99], [4.27, 8.39, 0.8], [5.65, 8.19, 3.37], [6.78, 2.91, 3.6], [7.9, 6.35, 7.63], [10.98, 10.86, 5.89], [7.96, 9.57, 2.16], [9.4, 7.59, 5.25], [8.69, 10.65, 10.65], [1.21, 9.37, 8.2], [3.17, 0.86, 2.54], [0.59, 4.56, 7.61], [5.86, 3.65, 9.78], [2.67, 5.46, 2.87], [4.92, 5.78, 7.82], [10.94, 8.84, 10.91], [10.66, 1.9, 7.82], [8.33, 10.37, 4.7]]}}, "density": {"method": "The volume that VASP's r²SCAN+rVV10 gave after the learned potential's quench.", "known_error": "It was 4% from the measured density (root mean square) in 45 oxide glasses and dense films.", "g_per_cm3": 3.6}, "thermal_conductivity": {"method": "Calculated by the harmonic theory of Allen and Feldman, in r²SCAN+rVV10 without spin, by our plane-wave PAW DFT code. That relaxed the cell's atoms again at its volume, to 0.003 eV/Å, and found its force constants by perturbation theory, at 500 eV and Γ. They were interpolated to 4×4×4 wavevectors, with the long-ranged forces of the Born charges. A mode's diffusivity sums its couplings to the others by the heat flux, and we gave that sum's delta function a Gaussian's standard deviation of 1.4 meV, which is four spacings of the lower half of the modes. The modes have Bose–Einstein statistics, and the structure is frozen at every temperature. Anharmonicity, the long free paths of sound waves, any electrons' heat and a film's interfaces are left out.", "known_error": "It usually reads low, and it failed its check on films. For about 55 bulk oxide glasses at room temperature, it gave a median 0.8 of the measured value, and 0.65 to 1.1 for eight in ten. About a quarter of those were measured as diffusivities, which we multiplied by our own heat capacities. For 19 oxide and nitride films the median was 0.8 too, but that range was 0.5 to 1.6, and it predicted the changes between one laboratory's films no better than assuming none. In–Zn and In–Ga–Zn oxides read 0.45 to 0.75, and no oxide of Hf or Zr could be checked. Other temperatures are nearly unchecked, and the cold values can be much lower still, as Si₃N₄'s was at 100 K.", "at_300_k_w_per_m_k": 0.701, "along_x_y_and_z_at_300_k_w_per_m_k": [0.666, 0.713, 0.725], "by_temperature_w_per_m_k": {"100 K": 0.377, "150 K": 0.504, "200 K": 0.591, "250 K": 0.654, "300 K": 0.701, "400 K": 0.766, "500 K": 0.806, "600 K": 0.833}}, "dielectric_response": {"method": "Perturbation theory in r²SCAN+rVV10 by our DFT code, on a shifted 2×2×2 mesh, with the ions' part from the harmonic modes at Γ. One soft mode can dominate that part in a cell.", "known_error": "These weren't themselves checked against measurements. In 356 oxide cells both constants were a median 2% above those of a method in VASP, whose static constant erred by about 25% against measured oxides. That one was 1.6 to 1.8 times too high for five of nine films with much La or Zr, and only 0.4 to 0.6 of the four highest measured constants, those of Nb₂O₅, SrTa₂O₆, LaLuO₃ and a bismuth borate.", "electronic_dielectric_constant": 2.79, "static_dielectric_constant": 9.3, "mean_born_charges_e": {"Al": 2.77, "La": 3.94, "O": -1.83, "Si": 3.15}}, "run_times": ["r²SCAN+rVV10 relaxation, perturbation theory with a field and Allen–Feldman sums in our DFT code (98 atoms): 423 s on 16 vCPUs (AMD EPYC)."]}